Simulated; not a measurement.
{"formula": "Y3SbAs2", "space_group": "P-3m1", "property": "electric field gradients and quadrupole couplings", "method": {"name": "r²SCAN+rVV10", "program": "dft", "known_error": "In our tests on 74 crystals, 83 quadrupole couplings of various elements lay typically 10% from the measured ones, and within 25% four times in five, though small ones can be far off."}, "notes": ["The gradients are for atoms at rest. Vzz is the tensor's principal value of largest size. A coupling is the size of eQVzz/h, for the isotope's tabulated quadrupole moment Q (Stone, IAEA, INDC(NDS)-0833, 2021). A site's number counts its element's sites in the structure's order.", "Spin–orbit coupling is left out, which can move the gradients at and beside Sb. In our tests it moved some heavy elements' by next to nothing, and Bi's in Bi₂Se₃ by over half."], "caution": "Some of these results are doubtful; see the notes after them.", "structure": {"cell": {"a": 4.176, "c": 10.346}, "sites": [["Y", "1a", 0, 0, 0], ["Y", "2d", "1/3", "2/3", 0.3179], ["Sb", "1b", 0, 0, 0.5], ["As", "2d", "1/3", "2/3", 0.8397]], "relaxed_in": "r²SCAN+rVV10", "starting_structure": "a calculated one from the Open Quantum Materials Database"}, "values": {"sites": {"Y1": {"Vzz_1e21_V_per_m2": 0.15, "asymmetry": 0.0}, "Y2": {"Vzz_1e21_V_per_m2": 0.02}, "Sb": {"Vzz_1e21_V_per_m2": -0.39, "asymmetry": 0.0, "isotope": "121Sb", "quadrupole_coupling_size_MHz": 5.08, "highest_NQR_line_MHz": 1.52}, "As": {"Vzz_1e21_V_per_m2": -0.62, "asymmetry": 0.0, "Vzz_axis": "along c", "isotope": "75As", "quadrupole_coupling_size_MHz": 4.63, "highest_NQR_line_MHz": 2.32}}}, "ground_state": {"method": "r²SCAN+rVV10", "program": "dft", "energy_above_hull_meV_per_atom": 18, "magnetic_order": "none"}, "notes_on_the_results": {"notes": ["At As, a coarser mesh of k-points changes the gradient by 5%.", "By Löwdin's projections, As's p orbital along the axis of Vzz holds 1.37 electrons, and the two across it 1.36 each on average. These counts move charge from anions to cations, so they compare only between sites with like neighbours, and to about 0.03 electron. In our tests an imbalance of under 0.2 electron followed the gradient poorly.", "At Y1, Y2 and Sb, a coarser mesh of k-points may change the gradient by up to a quarter, or by 0.04 × 10²¹ V/m² where it is small.", "At Y2 the asymmetry comes out as 0.00. Only Vzz is given as a value, and it shows only that the gradient is near zero, since in a metal so small a one may be mostly the k-mesh's noise."]}, "run_times": {"this_property": ["r²SCAN+rVV10 single point with electric field gradients, 2 runs (6 atoms): 8 s (1,125 k-points) and 13 s (3,087 k-points) on 16 vCPUs (AMD EPYC).", "r²SCAN+rVV10 single point (6 atoms, 576 k-points): 15 s on 4 vCPUs (AMD EPYC).", "Together these used 6.6 vCPU-minutes."]}}